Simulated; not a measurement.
{"formula": "Hf3Fe2In3", "space_group": "P-62m", "property": "electric field gradients and quadrupole couplings", "method": {"name": "r²SCAN", "program": "dft", "known_error": "In our tests on 74 crystals, none a known magnet or with a U, 83 quadrupole couplings lay typically 10% from the measured ones, but small ones can be far off, and in four salts with nearly degenerate d orbitals Fe's Mössbauer splittings were mostly 1.6 to 3 times too large."}, "notes": ["The gradients are for atoms at rest. Vzz is the tensor's principal value of largest size. A coupling is the size of eQVzz/h, for the isotope's tabulated quadrupole moment Q (Stone, IAEA, INDC(NDS)-0833, 2021).", "Spin–orbit coupling is left out, which can move the gradients at and beside Hf and In. In our tests it moved some heavy elements' by next to nothing, and Bi's in Bi₂Se₃ by over half.", "The gradients are those of the magnetic state, whose order, uneven filling of the orbitals or slight distortion can give a site a gradient or an asymmetry that the structure's symmetry forbids. Where it makes a site's atoms differ, the largest is given. An NQR line leaves out the hyperfine field of that order, which would split it.", "The remaining notes are on the crystal's structure and ground state.", "r²SCAN puts the magnetic metals Cr, Fe and Co too low in energy beside many of their compounds, so one that has been made can seem unstable, most of all where that element is among its competing phases.", "r²SCAN can give a metal moments that are too large, or that the real one lacks, and can choose the wrong order."], "caution": "Some of these results are doubtful; see the notes after them.", "structure": {"cell": {"a": 7.265, "c": 3.322}, "sites": [["Hf", "3f", 0.4231, 0, 0], ["Fe", "2d", "1/3", "2/3", 0.5], ["In", "3g", 0.7641, 0, 0.5]], "relaxed_in": "r²SCAN", "starting_structure": "a calculated one from the Alexandria database"}, "values": {"sites": {"Hf": {"Vzz_1e21_V_per_m2": 21.3, "asymmetry": 0.07, "isotope": "177Hf", "quadrupole_coupling_size_MHz": 1732, "highest_NQR_line_MHz": 371}, "Fe": {"Vzz_1e21_V_per_m2": -3.83, "asymmetry": 0.0}, "In": {"Vzz_1e21_V_per_m2": -9.71, "asymmetry": 0.64, "Vzz_axis": "at right angles to c", "isotope": "115In", "quadrupole_coupling_size_MHz": 181, "highest_NQR_line_MHz": 29.2}}}, "ground_state": {"method": "r²SCAN", "program": "dft", "energy_above_hull_meV_per_atom": 83, "magnetic_order": "ferromagnetic"}, "notes_on_the_results": {"notes": ["By Löwdin's projections, In's p orbital along the axis of Vzz holds 0.93 electrons, and the two across it 0.75 each on average. These counts move charge from anions to cations, so they compare only between sites with like neighbours, and to about 0.03 electron. In our tests an imbalance of under 0.2 electron followed the gradient poorly.", "At Hf and Fe, a coarser mesh of k-points may change the gradient by up to a quarter, or by 0.04 × 10²¹ V/m² where it is small."]}, "run_times": {"this_property": ["r²SCAN single point with electric field gradients, 2 runs (8 atoms, spin-polarised): 77 s (1,539 k-points) and 2.3 min (3,600 k-points) on 16 vCPUs (Intel Xeon).", "r²SCAN single point (8 atoms, 720 k-points, spin-polarised): 3.1 min on 4 vCPUs (AMD EPYC).", "Together these used 70 vCPU-minutes."]}}